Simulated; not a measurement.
{"material": "amorphous SiO₂/largely crystalline HfO₂ with an oxide layer of 75% Mg and 25% Ta", "family": "dipole layers between amorphous silica and largely crystalline hafnia", "design": {"dopant": "Mg", "codopant": "Ta", "share": 25}, "added_cations_1e14_per_cm2": {"Mg": 5.44, "Ta": 1.81}, "method": "Learned potentials made this structure. NEP89 quenched the two films, and PET-MAD relaxed them, and then, with every mass set to 25 u, melted the middle of the stack at 5000 K, held it at 3200 K for 4.5 ps, cooled it to 1400 K in 9 ps and then to 100 K, and relaxed it. r²SCAN at 500 eV (PAW, Γ point, dipole correction) then relaxed it for up to 12 steps, towards 0.12 eV/Å. Atoms tagged 0 stayed where the potentials put them, and those tagged 2 moved as one body. The undoped stacks' and crystalline oxides' values were calculated beforehand in the DFT code, with the same PAW files. A threshold shift is the vacuum step of a blank, which is the same stack with a layer of HfO₂, less this stack's.", "check_against_measurements": "This method missed its check: for six elements, differences between mean shifts were 0.32 V off, where 0.25 was allowed and predicting no change gives 0.44. That supports a large change's direction, and not its size. The other quantities are unchecked.", "limits": "There is no silicon channel, gate metal or fixed charge, and the layer was put at the interface by hand. The potentials have no explicit long-range electrostatics. PET-MAD's energies favour large dipoles more than r²SCAN's do, so it probably exaggerates differences between layers. The slab's free faces can set its gap. The melt's height is fixed by an assumed volume for each oxide, which the added thickness mostly repeats.", "note": "This is one small glass. Its step scatters from glass to glass by 0.6 to 1.2 V, depending on the layer, so only the mean of many is a prediction. A state's shares are as the DFT code divides it among the atoms, and another division would give other shares.", "zero_of_the_shifts": "The blank only adds HfO₂ to HfO₂, which should shift nothing, yet its vacuum step lies 0.26 ± 0.05 V from that of the stack with no layer, for an unknown cause. So the zero of these shifts is unsure by about that much, and those from the blank were mostly more negative than the measured ones.", "threshold_shift_of_all_cells_V": {"mean": -0.267, "standard_error": 0.081, "cells": 128, "mean_from_the_stack_with_no_layer": -0.003}, "r2SCAN": {"vacuum_step_hafnia_less_silica_eV": -3.88, "slab_gap_eV": 1.968, "highest_filled_state_shares": {"Si": 0.04, "O": 0.94, "Hf": 0.0, "Mg": 0.01, "Ta": 0.0}, "lowest_empty_state_shares": {"Si": 0.0, "O": 0.4, "Hf": 0.6, "Mg": 0.0, "Ta": 0.0}, "threshold_shift_V": 1.576, "largest_force_left_eV_per_angstrom": 0.058, "dopants": {"Mg": {"effective_coordination_number": 4.25, "oxygen_bond_angstrom": 2.001, "share_of_its_oxygens_on_Si": 0.57, "share_of_its_oxygens_on_Hf": 0.52}, "Ta": {"effective_coordination_number": 4.74, "oxygen_bond_angstrom": 1.908, "share_of_its_oxygens_on_Si": 0.6, "share_of_its_oxygens_on_Hf": 0.4}}, "Si_O_Si_bridges": 40, "oxygens_on_one_Si": 16, "O_O_bonds": 0}, "structure_from_the_learned_potentials": {"cell_angstrom": [10.5, 10.5, 29.0], "elements": "Si O Si Si Si O O Si O O Si O O O O O Si O Si O O O O Si O Si Si O O O O Si O O O Si Si Si O O O Si Si Si Si O Si O O O O O O Si O O Si O O O O O O O O O Si O O Si O O Hf Hf O O O O Hf O Hf O O O O O O O Hf O O O O Hf Hf O O O Hf Hf O O Hf Hf O O O Hf O O O O O O O Hf Hf O Hf O O O O O O O O Hf O Hf O Hf Hf O O Hf O Hf O Hf O Hf Hf O Mg Ta O Mg O Mg O O O O Mg O Ta O O Mg Mg O O", "tags": "0001010000011000011101010110001101000011101101101010110000110100111010112122212111221112112122221221222122112211222122111122111212112112212211111111111111111111111", "positions_angstrom": [[4.517, 4.554, 6.384], [3.075, 4.313, 7.078], [4.161, 9.939, 6.402], [6.546, 6.642, 11.143], [8.043, 7.101, 6.467], [4.123, 0.646, 10.439], [4.951, 3.144, 5.728], [3.866, 0.668, 8.882], [1.1, 3.578, 8.745], [8.564, 9.489, 8.833], [5.426, 1.963, 6.745], [7.436, 0.191, 10.686], [9.034, 8.133, 13.815], [9.339, 2.092, 8.473], [1.422, 2.11, 6.637], [8.844, 5.83, 5.871], [1.598, 0.598, 7.218], [2.207, 8.889, 14.962], [4.123, 1.015, 11.998], [7.021, 8.124, 10.68], [9.036, 8.365, 6.529], [4.405, 4.753, 14.168], [6.899, 2.22, 7.311], [9.676, 3.252, 14.59], [2.257, 0.732, 8.696], [4.954, 1.54, 16.119], [8.121, 9.28, 10.361], [7.51, 6.721, 7.965], [4.508, 1.939, 8.099], [8.569, 0.456, 6.576], [0.907, 6.498, 14.946], [10.072, 8.794, 12.74], [5.689, 4.797, 7.491], [3.116, 4.94, 12.2], [2.621, 10.382, 6.182], [6.006, 6.187, 8.264], [9.541, 4.578, 6.586], [8.461, 1.982, 7.092], [5.843, 5.973, 9.842], [7.743, 5.827, 11.816], [9.433, 8.936, 11.274], [9.264, 9.726, 7.366], [4.097, 5.983, 12.998], [7.563, 0.866, 14.681], [1.624, 3.633, 7.192], [2.401, 2.879, 14.094], [6.941, 1.011, 11.974], [5.227, 0.574, 5.93], [2.333, 4.558, 17.121], [0.638, 4.596, 6.327], [4.188, 2.614, 12.24], [5.017, 7.252, 7.543], [0.101, 10.237, 13.272], [1.744, 7.533, 14.113], [9.304, 4.631, 8.22], [4.519, 5.859, 5.394], [5.155, 7.275, 5.916], [0.322, 10.137, 7.41], [5.339, 6.659, 12.268], [0.939, 7.91, 12.74], [6.736, 7.377, 5.532], [7.634, 10.15, 15.718], [4.384, 8.617, 5.495], [4.37, 9.854, 8.041], [9.38, 6.762, 17.271], [9.76, 3.575, 10.641], [3.464, 3.667, 13.191], [8.979, 3.137, 6.07], [3.274, 7.104, 13.749], [10.008, 3.449, 9.105], [3.953, 0.286, 16.006], [8.14, 4.059, 17.324], [3.723, 2.908, 22.086], [1.999, 7.048, 19.326], [8.966, 1.498, 21.601], [3.725, 1.536, 23.561], [1.976, 4.026, 21.784], [3.299, 5.385, 19.614], [0.224, 2.912, 22.082], [9.107, 9.528, 18.502], [5.569, 9.045, 18.997], [10.286, 9.311, 16.2], [5.472, 1.498, 21.6], [3.721, 6.796, 23.532], [3.473, 2.582, 19.954], [0.281, 7.967, 19.931], [7.062, 8.048, 20.025], [1.978, 9.283, 21.772], [5.287, 5.615, 19.542], [7.265, 7.937, 17.606], [7.224, 4.357, 23.605], [7.545, 2.622, 19.945], [3.72, 4.354, 23.607], [0.226, 8.166, 22.053], [5.472, 5.504, 23.17], [8.972, 4.023, 21.79], [10.481, 2.379, 13.442], [3.729, 9.592, 23.591], [8.976, 0.242, 23.178], [0.145, 0.266, 17.415], [5.471, 4.024, 21.794], [0.226, 4.356, 23.599], [7.226, 8.163, 22.057], [5.479, 1.823, 19.428], [0.223, 6.796, 23.524], [5.469, 6.751, 21.578], [7.551, 6.606, 15.25], [8.884, 7.584, 19.114], [5.481, 9.281, 21.775], [1.976, 6.756, 21.574], [2.312, 7.474, 17.42], [5.517, 3.806, 19.109], [7.221, 1.538, 23.562], [0.228, 9.594, 23.591], [0.225, 1.537, 23.552], [8.762, 0.616, 19.711], [3.728, 8.164, 22.054], [7.221, 6.796, 23.533], [8.882, 3.935, 19.19], [1.984, 9.985, 17.96], [8.836, 4.319, 13.768], [7.912, 0.464, 13.195], [8.968, 6.753, 21.575], [7.23, 9.593, 23.596], [0.651, 5.511, 18.878], [3.946, 7.961, 19.858], [0.326, 0.395, 19.679], [1.975, 5.504, 23.163], [0.153, 3.228, 19.962], [7.221, 2.91, 22.087], [7.778, 5.658, 19.287], [7.337, 5.926, 17.043], [8.973, 5.504, 23.165], [9.158, 1.679, 18.06], [6.788, 0.149, 19.545], [5.478, 0.242, 23.179], [1.979, 1.5, 21.599], [1.952, 3.932, 18.991], [8.976, 9.281, 21.773], [1.979, 0.242, 23.176], [5.369, 5.833, 17.511], [2.28, 0.842, 19.57], [8.589, 8.402, 15.892], [4.749, 8.652, 17.235], [8.328, 3.896, 11.795], [3.056, 9.13, 16.625], [5.928, 1.529, 17.46], [0.628, 5.649, 16.614], [5.503, 0.387, 12.511], [4.118, 4.797, 16.286], [4.214, 0.153, 19.318], [6.14, 1.636, 14.978], [1.137, 1.052, 15.668], [8.638, 2.03, 15.214], [1.978, 2.87, 16.122], [1.715, 2.066, 18.076], [1.265, 1.075, 13.805], [0.098, 3.757, 15.804], [6.987, 2.564, 11.835], [8.476, 6.202, 13.587], [7.685, 2.246, 16.913], [2.774, 0.514, 12.753], [4.088, 2.866, 16.208]]}, "structure_after_r2SCAN": {"cell_angstrom": [10.5, 10.5, 29.0], "elements": "Si O Si Si Si O O Si O O Si O O O O O Si O Si O O O O Si O Si Si O O O O Si O O O Si Si Si O O O Si Si Si Si O Si O O O O O O Si O O Si O O O O O O O O O Si O O Si O O Hf Hf O O O O Hf O Hf O O O O O O O Hf O O O O Hf Hf O O O Hf Hf O O Hf Hf O O O Hf O O O O O O O Hf Hf O Hf O O O O O O O O Hf O Hf O Hf Hf O O Hf O Hf O Hf O Hf Hf O Mg Ta O Mg O Mg O O O O Mg O Ta O O Mg Mg O O", "tags": "0001010000011000011101010110001101000011101101101010110000110100111010112122212111221112112122221221222122112211222122111122111212112112212211111111111111111111111", "positions_angstrom": [[4.517, 4.554, 6.384], [3.075, 4.313, 7.078], [4.161, 9.939, 6.402], [6.586, 6.81, 11.119], [8.043, 7.101, 6.467], [4.145, 0.713, 10.446], [4.951, 3.144, 5.728], [3.866, 0.668, 8.882], [1.1, 3.578, 8.745], [8.564, 9.489, 8.833], [5.426, 1.963, 6.745], [7.536, 0.365, 10.732], [9.163, 8.4, 13.875], [9.339, 2.092, 8.473], [1.422, 2.11, 6.637], [8.844, 5.83, 5.871], [1.598, 0.598, 7.218], [2.421, 9.19, 15.015], [4.194, 1.206, 11.964], [7.071, 8.295, 10.71], [9.036, 8.365, 6.529], [4.544, 4.971, 14.118], [6.899, 2.22, 7.311], [9.831, 3.569, 14.6], [2.257, 0.732, 8.696], [5.131, 1.881, 16.179], [8.182, 9.435, 10.384], [7.51, 6.721, 7.965], [4.508, 1.939, 8.099], [8.569, 0.456, 6.576], [1.045, 6.858, 15.055], [10.181, 9.083, 12.781], [5.689, 4.797, 7.491], [3.164, 5.17, 12.211], [2.621, 10.382, 6.182], [6.006, 6.187, 8.264], [9.541, 4.578, 6.586], [8.461, 1.982, 7.092], [5.885, 6.066, 9.864], [7.778, 6.018, 11.836], [9.499, 9.142, 11.331], [9.264, 9.726, 7.366], [4.162, 6.208, 12.987], [7.712, 1.157, 14.718], [1.624, 3.633, 7.192], [2.578, 3.105, 14.128], [7.042, 1.199, 12.017], [5.227, 0.574, 5.93], [2.506, 4.867, 17.157], [0.638, 4.596, 6.327], [4.241, 2.825, 12.147], [5.017, 7.252, 7.543], [0.167, 10.534, 13.338], [1.89, 7.846, 14.178], [9.304, 4.631, 8.22], [4.519, 5.859, 5.394], [5.155, 7.275, 5.916], [0.322, 10.137, 7.41], [5.381, 6.896, 12.243], [1.075, 8.238, 12.818], [6.736, 7.377, 5.532], [7.874, 10.5, 15.829], [4.384, 8.617, 5.495], [4.37, 9.854, 8.041], [9.542, 7.076, 17.329], [9.768, 3.608, 10.643], [3.587, 3.881, 13.148], [8.979, 3.137, 6.07], [3.383, 7.322, 13.8], [10.008, 3.449, 9.105], [4.099, 0.646, 16.116], [8.337, 4.365, 17.409], [3.968, 3.212, 22.169], [2.229, 7.339, 19.383], [9.211, 1.801, 21.684], [3.97, 1.839, 23.644], [2.221, 4.33, 21.867], [3.5, 5.67, 19.683], [0.469, 3.215, 22.165], [9.339, 9.829, 18.604], [5.836, 9.339, 19.022], [10.474, 9.569, 16.281], [5.717, 1.801, 21.683], [3.966, 7.099, 23.614], [3.69, 2.886, 20.023], [0.522, 8.256, 20.015], [7.315, 8.373, 20.114], [2.223, 9.586, 21.855], [5.487, 5.923, 19.615], [7.446, 8.252, 17.697], [7.469, 4.66, 23.688], [7.793, 2.934, 20.029], [3.965, 4.657, 23.69], [0.472, 8.47, 22.136], [5.717, 5.808, 23.253], [9.217, 4.327, 21.873], [10.64, 2.692, 13.467], [3.974, 9.896, 23.674], [9.222, 0.545, 23.261], [0.353, 0.541, 17.464], [5.716, 4.327, 21.877], [0.471, 4.66, 23.682], [7.471, 8.466, 22.14], [5.708, 2.118, 19.492], [0.468, 7.099, 23.607], [5.714, 7.054, 21.661], [7.67, 6.901, 15.324], [9.116, 7.897, 19.18], [5.726, 9.584, 21.858], [2.221, 7.059, 21.657], [2.566, 7.791, 17.504], [5.746, 4.11, 19.246], [7.466, 1.842, 23.645], [0.473, 9.897, 23.674], [0.471, 1.841, 23.634], [9.009, 0.944, 19.78], [3.973, 8.467, 22.137], [7.466, 7.1, 23.616], [9.111, 4.265, 19.258], [2.187, 10.29, 18.023], [8.987, 4.644, 13.8], [7.985, 0.63, 13.26], [9.213, 7.056, 21.658], [7.475, 9.896, 23.679], [0.848, 5.812, 18.913], [4.21, 8.233, 19.923], [0.557, 0.709, 19.766], [2.22, 5.808, 23.246], [0.385, 3.538, 20.047], [7.466, 3.213, 22.17], [8.004, 5.965, 19.375], [7.529, 6.236, 17.118], [9.218, 5.807, 23.248], [9.391, 1.982, 18.116], [7.028, 0.461, 19.581], [5.724, 0.545, 23.262], [2.224, 1.803, 21.682], [2.166, 4.228, 19.022], [9.221, 9.584, 21.856], [2.224, 0.545, 23.259], [5.555, 6.115, 17.593], [2.508, 1.152, 19.622], [8.769, 8.708, 15.912], [4.973, 8.984, 17.262], [8.422, 4.113, 11.819], [3.27, 9.446, 16.678], [6.122, 1.878, 17.516], [0.767, 5.916, 16.659], [5.576, 0.615, 12.518], [4.279, 5.142, 16.288], [4.446, 0.446, 19.383], [6.276, 1.892, 15.012], [1.273, 1.338, 15.721], [8.771, 2.358, 15.207], [2.164, 3.157, 16.144], [1.94, 2.369, 18.13], [1.382, 1.352, 13.839], [0.261, 4.054, 15.824], [7.11, 2.755, 11.965], [8.483, 6.49, 13.589], [7.919, 2.541, 16.965], [2.862, 0.745, 12.789], [4.286, 3.219, 16.262]]}, "run_times": ["melt and quench of 2 cells with the learned potential PET-MAD, 64 runs (163 atoms): 2,509 to 5,820 s each on 4 vCPUs (AMD EPYC, Intel Xeon).", "r²SCAN relaxation, 128 runs (163 atoms): 96 to 949 s each on 16 vCPUs (AMD EPYC, Intel Xeon).", "HSE06 single point, 4 runs (163 atoms): 372 to 1,101 s each on 16 vCPUs (AMD EPYC, Intel Xeon)."]}